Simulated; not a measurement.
{"film": "amorphous In–Ga–Zn oxide (In:Ga:Zn = 2:1:2)", "defect": "one added H", "method": "Plane-wave PAW DFT in VASP 6.6.1, with the potentials In_d, Ga_d_GW, Zn, O and H, at 450 eV, in a periodic amorphous cell of about 72 metal atoms, made self-consistent at the one k-point (¼, ¼, ¼). Each run begins with a rough one in PBEsol, which in a charged cell gives a BRMIX warning, as it starts from neutral atoms. Every run is a single point at a structure that r²SCAN relaxed in our DFT code, in a cell that a learned potential had quenched. A defect's structure is a minimum from a search about one site. It needn't be the lowest there, nor its charge the stable one. The cell has one defect for about 100 O, and a uniform background cancels any charge. Its O are matched to the perfect film's by the least movement, which also names any vacant site, and a distance from the defect is from the nearest of that site and its H. The O K edge is the absorption of X-rays by one O's 1s electron, in the dipole approximation, as the mean of three polarisations. The cell is made self-consistent, without spin, with a whole 1s electron or half of one taken from that O and from the cell, in the meta-GGA r²SCAN or LAK. With that density held, the empty levels are found at four special k-points. A line's energy is its level, plus the cost in total energy of the whole hole in the same functional, plus one constant for each method, which puts crystalline ZnO's highest peak at 537.6 eV, the median of seven published spectra, which span 1.1 eV. Lines are Gaussians, 1 eV wide at half height, and there are no vibrations or excitations of a second electron. Everything is for 528 to 548 eV. The edge is where the cross-section first reaches 0.25 Mb, the mean energy is weighted by it, and a peak is a maximum that stands out by 3% of the highest. An initial-state shift is the depth of r²SCAN's 1s level with no hole, less the mean in the perfect cell. For that, the levels of the half of the atoms that lie furthest from the defect are aligned with the perfect cell's. The O is the hydroxyl's, or at a vacancy the one within 4 Å whose level the vacancy changes most, up or down. It's compared with the O at the same site of the perfect film. A film's spectrum would be the mean over all its O. The initial-state shifts aren't corrected for the charged defect's periodic images or background. In, Ga and Zn count as bonded to O within 2.65, 2.35 and 2.5 Å, and to H within 2.45, 2.2 and 2.25, and H to O within 1.3. Sites with no such form, which can be most of them, give no value. Two sites that lead to one form count once, and a quantity is over those that have it in all its methods.", "film's_making": "The film is modelled by 7 cubic, periodic and stoichiometric cells of 161 atoms, with no surface and no hydrogen of their own. A learned potential cooled each from a melt, at 10 K/ps from 1,900 to 700 K, at no pressure. 1 more of this film's cells was dropped for beginning to crystallise. r²SCAN relaxed the cells to zero pressure, though a cube keeps a shear stress of about 1 GPa, and aged them: it put a vacancy (neutral, and +2) or a proton at each O, or a hydride beside each metal atom, relaxed, undid that and relaxed again, and kept any form that was over 0.04 eV lower with no O–O or metal–metal bond. A wider search can still find lower ones. A sputtered or ALD film isn't made so, and its structure may differ.", "known_errors": "At three sites in r²SCAN with a whole hole, a 3×3×3 mesh in place of the four k-points changed the cross-section by 1% on average, and moved the edge and peaks by at most 0.1 eV, though a faint peak can come or go. No larger cell was tried, and no second code has repeated a spectrum.", "lab_check": "Six measured peaks of crystalline β-Ga₂O₃, In₂O₃ and Mg(OH)₂ were compared with our nearest ones. On the scale that we had fixed beforehand, from the highest peaks of ZnO and MgO, r²SCAN's with a whole hole were 1.0 eV off on average, or 30% of the peaks' spacing, which misses our bar of 15%. That matched different peaks of MgO, so after seeing the spectra we set the scale here on ZnO alone. On it the miss is 0.5 eV (15%) with a whole hole in either functional, which is no fresh test. Half a hole does as well on the oxides, but gives no separate first peak in the hydroxide. The heights weren't checked, and we found no measured spectrum of a film like these or of a defect.", "summary_of": "O K edges", "density_g/cm³": 6.03, "cells": 7, "the change from the perfect film in the edge of a hydroxyl's O at charge +1, in eV": {"values": 28, "how_many_of_those_are_of_a_form_that": {"leaves a lasting rearrangement of the film": 8, "lies over another that a wider search found at its site": 5, "relaxes to another structure in HSE06": 1}, "mean": {"r²SCAN, whole hole": 1.76, "r²SCAN, half a hole": 1.97, "LAK, whole hole": 1.83}, "standard_deviation": {"r²SCAN, whole hole": 0.43, "r²SCAN, half a hole": 0.47, "LAK, whole hole": 0.45}, "least": {"r²SCAN, whole hole": 1.05, "r²SCAN, half a hole": 1.3, "LAK, whole hole": 0.99}, "most": {"r²SCAN, whole hole": 2.55, "r²SCAN, half a hole": 2.91, "LAK, whole hole": 2.65}, "mean_by_the_atom's_neighbours,_or_for_a_hydroxyl's_H_by_its_O's": {"In2 (4 values)": {"r²SCAN, whole hole": 1.81, "r²SCAN, half a hole": 1.99, "LAK, whole hole": 1.91}, "In2Ga (3 values)": {"r²SCAN, whole hole": 1.72, "r²SCAN, half a hole": 1.78, "LAK, whole hole": 1.83}, "In2Zn (6 values)": {"r²SCAN, whole hole": 1.9, "r²SCAN, half a hole": 2.06, "LAK, whole hole": 2.0}, "InZn (4 values)": {"r²SCAN, whole hole": 1.56, "r²SCAN, half a hole": 1.72, "LAK, whole hole": 1.67}, "InZn2 (4 values)": {"r²SCAN, whole hole": 2.02, "r²SCAN, half a hole": 2.25, "LAK, whole hole": 2.07}}}, "the change from the perfect film in the mean energy of a hydroxyl's O at charge +1, in eV": {"values": 28, "how_many_of_those_are_of_a_form_that": {"leaves a lasting rearrangement of the film": 8, "lies over another that a wider search found at its site": 5, "relaxes to another structure in HSE06": 1}, "mean": {"r²SCAN, whole hole": 1.0, "r²SCAN, half a hole": 1.48, "LAK, whole hole": 1.03}, "standard_deviation": {"r²SCAN, whole hole": 0.24, "r²SCAN, half a hole": 0.24, "LAK, whole hole": 0.25}, "least": {"r²SCAN, whole hole": 0.58, "r²SCAN, half a hole": 0.99, "LAK, whole hole": 0.6}, "most": {"r²SCAN, whole hole": 1.5, "r²SCAN, half a hole": 2.06, "LAK, whole hole": 1.51}, "mean_by_the_atom's_neighbours,_or_for_a_hydroxyl's_H_by_its_O's": {"In2 (4 values)": {"r²SCAN, whole hole": 0.94, "r²SCAN, half a hole": 1.44, "LAK, whole hole": 0.97}, "In2Ga (3 values)": {"r²SCAN, whole hole": 1.14, "r²SCAN, half a hole": 1.59, "LAK, whole hole": 1.17}, "In2Zn (6 values)": {"r²SCAN, whole hole": 1.14, "r²SCAN, half a hole": 1.63, "LAK, whole hole": 1.16}, "InZn (4 values)": {"r²SCAN, whole hole": 0.89, "r²SCAN, half a hole": 1.37, "LAK, whole hole": 0.93}, "InZn2 (4 values)": {"r²SCAN, whole hole": 0.71, "r²SCAN, half a hole": 1.21, "LAK, whole hole": 0.72}}}, "the edge of a hydroxyl's O at charge +1, in eV": {"values": 28, "how_many_of_those_are_of_a_form_that": {"leaves a lasting rearrangement of the film": 8, "lies over another that a wider search found at its site": 5, "relaxes to another structure in HSE06": 1}, "mean": {"r²SCAN, whole hole": 533.42, "r²SCAN, half a hole": 533.53, "LAK, whole hole": 533.45}, "standard_deviation": {"r²SCAN, whole hole": 0.49, "r²SCAN, half a hole": 0.64, "LAK, whole hole": 0.48}, "least": {"r²SCAN, whole hole": 532.47, "r²SCAN, half a hole": 532.49, "LAK, whole hole": 532.5}, "most": {"r²SCAN, whole hole": 534.46, "r²SCAN, half a hole": 534.8, "LAK, whole hole": 534.5}, "mean_by_the_atom's_neighbours,_or_for_a_hydroxyl's_H_by_its_O's": {"In2 (4 values)": {"r²SCAN, whole hole": 532.8, "r²SCAN, half a hole": 532.86, "LAK, whole hole": 532.85}, "In2Ga (3 values)": {"r²SCAN, whole hole": 533.26, "r²SCAN, half a hole": 533.16, "LAK, whole hole": 533.32}, "In2Zn (6 values)": {"r²SCAN, whole hole": 533.29, "r²SCAN, half a hole": 533.3, "LAK, whole hole": 533.34}, "InZn (4 values)": {"r²SCAN, whole hole": 533.34, "r²SCAN, half a hole": 533.38, "LAK, whole hole": 533.41}, "InZn2 (4 values)": {"r²SCAN, whole hole": 533.62, "r²SCAN, half a hole": 533.76, "LAK, whole hole": 533.6}}}, "the mean energy of a hydroxyl's O at charge +1, in eV": {"values": 28, "how_many_of_those_are_of_a_form_that": {"leaves a lasting rearrangement of the film": 8, "lies over another that a wider search found at its site": 5, "relaxes to another structure in HSE06": 1}, "mean": {"r²SCAN, whole hole": 539.42, "r²SCAN, half a hole": 540.07, "LAK, whole hole": 539.41}, "standard_deviation": {"r²SCAN, whole hole": 0.28, "r²SCAN, half a hole": 0.3, "LAK, whole hole": 0.3}, "least": {"r²SCAN, whole hole": 538.82, "r²SCAN, half a hole": 539.46, "LAK, whole hole": 538.77}, "most": {"r²SCAN, whole hole": 539.94, "r²SCAN, half a hole": 540.54, "LAK, whole hole": 539.93}, "mean_by_the_atom's_neighbours,_or_for_a_hydroxyl's_H_by_its_O's": {"In2 (4 values)": {"r²SCAN, whole hole": 539.19, "r²SCAN, half a hole": 539.79, "LAK, whole hole": 539.18}, "In2Ga (3 values)": {"r²SCAN, whole hole": 539.78, "r²SCAN, half a hole": 540.34, "LAK, whole hole": 539.79}, "In2Zn (6 values)": {"r²SCAN, whole hole": 539.34, "r²SCAN, half a hole": 539.98, "LAK, whole hole": 539.35}, "InZn (4 values)": {"r²SCAN, whole hole": 539.42, "r²SCAN, half a hole": 540.06, "LAK, whole hole": 539.42}, "InZn2 (4 values)": {"r²SCAN, whole hole": 539.23, "r²SCAN, half a hole": 539.92, "LAK, whole hole": 539.18}}}}